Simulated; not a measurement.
{"material": "amorphous Ta₅₉Al₂₈Bi₁₃ oxide", "nominal_atomic_percent": {"Al": 9.06, "Bi": 4.21, "O": 67.64, "Ta": 19.09}, "how_its_cells_were_made": "The learned potential PET-MAD-S 1.6 cooled 6 melts of about 99 atoms (starting temperature 4100 to 4500 K) at 90 to 98 K/ps, with its pressure corrected to DFT's, to 45% of their starting temperature, and then to 300 K in a few ps. VASP, in r²SCAN+rVV10 without spin, then relaxed each glass's atoms and volume at 0 K. Springs kept the hot anions from pairing. So fast a quench leaves more disorder than a real glass has, and the composition may really crystallise or unmix.", "cell": "Number 3 of 6. One cell's values scatter about the glass's.", "atoms_in_the_cell": {"Al": 9, "Bi": 4, "O": 67, "Ta": 19}, "structure": {"method": "A learned potential's quench, last relaxed in r²SCAN+rVV10 by our DFT code.", "cubic_cell_side_angstrom": 10.948, "positions_angstrom": {"Al": [[5.31, 9.28, 7.42], [9.92, 10.74, 2.17], [6.8, 1.58, 4.7], [1.66, 5.39, 8.68], [9.8, 4.15, 8.59], [9.33, 10.74, 5.85], [1.35, 3.73, 4.26], [3.52, 4.54, 6.33], [5.51, 3.16, 8.23]], "Bi": [[5.31, 3.88, 0.72], [10.58, 7.52, 10.89], [7.81, 8.42, 1.64], [4.88, 10.31, 2.86]], "O": [[8.65, 0.04, 7.53], [0.07, 2.69, 4.89], [7.54, 0.66, 10.28], [8.15, 0.6, 4.93], [8.11, 10.66, 2.24], [4.96, 4.2, 9.6], [5.48, 1.84, 0.29], [3.19, 5.41, 7.83], [1.13, 7.05, 8.66], [3.12, 3.45, 1.24], [3.75, 5.52, 4.91], [9.63, 8.2, 8.37], [1.91, 3.93, 5.91], [4.2, 3.03, 6.96], [7.63, 3.14, 1.0], [3.93, 8.6, 1.73], [5.22, 1.04, 5.44], [3.88, 10.23, 7.19], [0.65, 0.64, 2.26], [1.09, 7.5, 5.95], [7.14, 2.45, 8.26], [1.67, 1.52, 8.13], [1.79, 7.08, 0.87], [10.39, 10.36, 3.91], [6.14, 9.82, 8.86], [5.97, 10.5, 0.97], [9.42, 3.11, 9.98], [10.34, 0.51, 9.65], [6.6, 6.34, 9.41], [2.29, 1.37, 5.74], [1.41, 9.44, 10.58], [5.79, 4.86, 7.27], [8.05, 8.42, 3.98], [2.25, 7.76, 3.74], [9.78, 5.74, 9.47], [10.9, 0.67, 6.07], [4.97, 7.56, 7.41], [7.1, 3.22, 5.31], [9.12, 5.36, 4.93], [8.39, 6.34, 2.23], [10.64, 7.44, 3.39], [0.66, 3.18, 1.13], [1.24, 9.85, 7.94], [3.88, 10.03, 10.28], [10.64, 5.48, 1.11], [6.31, 1.55, 2.96], [5.23, 7.95, 3.95], [2.04, 2.33, 3.46], [9.41, 1.42, 1.3], [1.02, 5.04, 3.2], [10.2, 9.09, 5.96], [3.93, 7.13, 10.0], [0.54, 4.21, 7.99], [2.07, 1.2, 10.67], [4.79, 1.38, 8.62], [8.39, 7.68, 10.5], [7.71, 7.09, 6.81], [9.83, 2.53, 7.59], [9.85, 9.11, 1.38], [1.9, 10.13, 4.44], [8.46, 4.92, 7.69], [3.45, 0.54, 1.99], [6.32, 9.44, 6.02], [9.47, 3.81, 2.78], [1.9, 4.92, 10.33], [6.46, 5.94, 4.82], [3.54, 5.73, 2.02]], "Ta": [[6.84, 7.86, 5.18], [0.33, 8.32, 7.49], [9.8, 5.66, 3.17], [0.93, 0.79, 4.31], [8.59, 1.37, 8.76], [1.13, 0.12, 9.45], [3.02, 8.4, 0.13], [0.67, 2.5, 6.81], [2.16, 1.78, 1.51], [5.41, 0.12, 10.02], [8.34, 6.77, 8.73], [4.92, 6.15, 8.6], [3.76, 6.79, 3.56], [9.65, 3.27, 0.98], [7.28, 1.19, 1.32], [7.49, 4.89, 5.95], [3.9, 1.08, 6.71], [1.75, 5.06, 1.21], [0.59, 8.62, 4.47]]}}, "density": {"method": "The volume that VASP's r²SCAN+rVV10 gave after the learned potential's quench.", "known_error": "It was 4% from the measured density (root mean square) in 45 oxide glasses and dense films.", "g_per_cm3": 7.07}, "thermal_conductivity": {"method": "Calculated by the harmonic theory of Allen and Feldman, in r²SCAN+rVV10 without spin, by our plane-wave PAW DFT code. That relaxed the cell's atoms again at its volume, to 0.003 eV/Å, and found its force constants by perturbation theory, at 500 eV and Γ. They were interpolated to 4×4×4 wavevectors, with the long-ranged forces of the Born charges. A mode's diffusivity sums its couplings to the others by the heat flux, and we gave that sum's delta function a Gaussian's standard deviation of 1.2 meV, which is four spacings of the lower half of the modes. The modes have Bose–Einstein statistics, and the structure is frozen at every temperature. Anharmonicity, the long free paths of sound waves, any electrons' heat and a film's interfaces are left out.", "known_error": "It usually reads low, and it failed its check on films. For about 55 bulk oxide glasses at room temperature, it gave a median 0.8 of the measured value, and 0.65 to 1.1 for eight in ten. About a quarter of those were measured as diffusivities, which we multiplied by our own heat capacities. For 19 oxide and nitride films the median was 0.8 too, but that range was 0.5 to 1.6, and it predicted the changes between one laboratory's films no better than assuming none. In–Zn and In–Ga–Zn oxides read 0.45 to 0.75, and no oxide of Hf or Zr could be checked. Other temperatures are nearly unchecked, and the cold values can be much lower still, as Si₃N₄'s was at 100 K.", "cautions": ["Some of these results are doubtful; see the notes after them."], "at_300_k_w_per_m_k": 0.725, "along_x_y_and_z_at_300_k_w_per_m_k": [0.714, 0.721, 0.739], "by_temperature_w_per_m_k": {"100 K": 0.356, "150 K": 0.493, "200 K": 0.594, "250 K": 0.669, "300 K": 0.725, "400 K": 0.797, "500 K": 0.839, "600 K": 0.864}, "notes_on_the_results": {"cautions": ["In this cell, some interpolated modes away from Γ are imaginary, and are left out."]}}, "dielectric_response": {"method": "Perturbation theory in r²SCAN+rVV10 by our DFT code, on a shifted 2×2×2 mesh, with the ions' part from the harmonic modes at Γ. One soft mode can dominate that part in a cell.", "known_error": "These weren't themselves checked against measurements. In 356 oxide cells both constants were a median 2% above those of a method in VASP, whose static constant erred by about 25% against measured oxides. That one was 1.6 to 1.8 times too high for five of nine films with much La or Zr, and only 0.4 to 0.6 of the four highest measured constants, those of Nb₂O₅, SrTa₂O₆, LaLuO₃ and a bismuth borate.", "electronic_dielectric_constant": 4.11, "static_dielectric_constant": 19.5, "mean_born_charges_e": {"Al": 3.19, "Bi": 4.29, "O": -2.34, "Ta": 5.83}}, "run_times": ["r²SCAN+rVV10 relaxation, perturbation theory with a field and Allen–Feldman sums in our DFT code (99 atoms): 504 s on 16 vCPUs (AMD EPYC)."]}